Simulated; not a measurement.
{"formula": "La3AlC", "space_group": "Pm-3m", "property": "surface energy and work function", "of": {"face": "(1 1 1)", "termination": "half a plane of C, with La3Al at 1.51 Å beneath it as cut"}, "method": {"name": "r²SCAN on a slab", "program": "dft", "known_error": "In our r²SCAN tests, work functions were 0.2 eV too low on average and up to 0.7 (37 faces of 16 crystals), and five elements' mean surface energies within 21% of measurement; compounds' are untested."}, "notes": ["The surface stress is rough: in our test on one face of a metal, it went from 0.8 to 1.9 N/m with the mesh and the thickness.", "The cut leaves half of one plane on each side, and a face that ends in a whole plane can have very different values.", "The cut breaks 12.7 La–Al (3.69 Å), 12.7 La–La (3.69 Å) and 6.4 La–C (2.61 Å) bonds per nm², for the two new faces together.", "The slab is bare and stoichiometric. A learned potential (PET-OMat) chose its cut and starting positions, from which r²SCAN relaxed it, with its middle held. A reconstruction may have been missed, and no other thickness was tried."], "caution": "Some of these results are doubtful; see the notes after them.", "values": {"surface_energy_J_per_m2": 0.82, "work_function_eV": 2.84, "tensile_surface_stress_averaged_over_directions_N_per_m": 1.5, "outer_atoms_move_out_from_slab_middle_A": {"C": -2.76}}, "structure": {"cell": {"a": 5.219}, "sites": [["La", "3c", 0, 0.5, 0.5], ["Al", "1a", 0, 0, 0], ["C", "1b", 0.5, 0.5, 0.5]], "relaxed_in": "r²SCAN", "starting_structure": "a calculated one from the Materials Project", "slab": {"atoms": 50, "thickness_A": 15.1, "surface_cell": {"a": 7.38, "b": 12.78, "gamma": 90.0}}}, "ground_state": {"method": "r²SCAN", "program": "dft", "energy_above_hull_meV_per_atom": 37, "magnetic_order": "none"}, "notes_on_the_results": {"notes": ["Relaxing forms new Al–C bonds of 1.98 Å.", "It moves C atoms by up to 2.9 Å, so the values are of a face that has rearranged, and may no longer end as it was cut.", "Another cut of this face gives 0.83 J/m², as the mean of its two sides."]}, "run_times": {"this_property": ["The learned potential PET-OMat, first guess at the structure, which DFT may not use (5 atoms): 10 s on 4 vCPUs (AMD EPYC).", "The learned potential PET-OMat, screening and relaxations of candidate slabs, 3 runs (at most 112 atoms): from 52 s (1 face) to 3.6 min (7 faces) on 16 vCPUs (AMD EPYC), summing to 5.7 min.", "r²SCAN relaxation in a fixed cell, 4 runs (cell with vacuum): from 23 s (15 atoms, 49 k-points, 6 steps) to 3.1 min (50 atoms, 15 k-points, 11 steps) on 16 vCPUs (AMD EPYC), summing to 4.7 min.", "r²SCAN single point, 4 runs: from 17 s (5 atoms, 1,573 k-points) to 57 s (15 atoms, 121 k-points, cell with vacuum) on 4 vCPUs (AMD EPYC), summing to 2.7 min.", "r²SCAN single point, 4 runs: from 30 s (25 atoms, 64 k-points, cell with vacuum) to 2.5 min (50 atoms, 40 k-points, cell with vacuum) on 16 vCPUs (AMD EPYC), summing to 4.4 min.", "Together these used 4.1 vCPU-hours.", "These runs were for 4 cuts of its faces together."]}}